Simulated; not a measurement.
{"formula": "V3Ge", "space_group": "Pm-3n", "property": "relaxed structure and ground state", "method": {"name": "rev-vdW-DF2", "program": "VASP 6.6.1", "in_general": "The crystal is relaxed with density functional theory in VASP, a plane-wave PAW code, using rev-vdW-DF2, a nonlocal van der Waals functional, with spin. DFT starts from a learned potential's guess (PET-MAD or PET-OMat) where that lies near the starting structure, and from the starting structure too where the guess goes far. A few collinear magnetic orders are tried wherever a moment survives, and the relaxation keeps the starting symmetry unless such an order lowers it. All this is at 0 K, for perfectly ordered crystals, without zero-point energy, spin–orbit coupling or a Hubbard U. VASP gives the energies, forces and stresses, and our own optimiser moves the atoms and the cell, with the stress corrected for the finite cutoff."}, "values": {"volume_Å3_per_atom": 13.24, "density_g_per_cm3": 7.07, "formation_energy_eV_per_atom": -0.341, "band_gap_eV": 0.0, "magnetic_order": "none"}, "structure": {"cell": {"a": 4.732}, "sites": [["V", "6c", 0.25, 0, 0.5], ["Ge", "2a", 0, 0, 0]], "relaxed_in": "rev-vdW-DF2", "starting_structure": "a measured one from the Crystallography Open Database", "before_relaxation": {"space_group": "Pm-3n", "cell": {"a": 4.775}, "sites": [["V", "6c", 0.25, 0, 0.5], ["Ge", "2a", 0, 0, 0]]}}, "measured": ["Measured at an unlisted temperature: a = 4.775 Å (Soviet Physics - Solid State (New York) 20, 2090, 1978; COD 1538974). The relaxed volume is 2.7% smaller."], "notes_on_the_results": {"notes": ["Relaxed V₃Ge: space group Pm-3n, 8 atoms in the primitive cell, 13.24 Å³ per atom, 7.07 g/cm³", "Neighbours: V has 10 V (2 at 2.37 and 8 at 2.90 Å) and 4 Ge at 2.65 Å. Ge has 12 V at 2.65 Å [icosahedron].", "Formation energy: −0.341 eV per atom, from bcc V (space group Im-3m) and Ge (space group Fd-3m).", "Magnetism: no moments. No lower state came from starting with parallel or opposed spins. The first, coarse run had moments, which died in the relaxation.", "Band gap (rev-vdW-DF2): none, so it is a metal. The density of states at the Fermi level, averaged over about 0.1 eV, is 1.87 per eV per atom."]}, "run_times": {"this_calculation": ["VASP, rev-vdW-DF2 single point, 8 runs (8 atoms): from 34 s (256 k-points, light settings) to 2.1 min (256 k-points, spin-polarised, light settings) on 16 vCPUs, summing to 8.5 min.", "VASP, rev-vdW-DF2 single point, 3 runs (16 atoms, 128 k-points, spin-polarised, light settings): 3.8 to 5.8 min each on 32 vCPUs, summing to 14 min.", "The learned potential PET-OMat, finite-difference Hessian to precondition DFT's relaxation, 2 runs (8 atoms): 9 s each on 4 vCPUs (AMD EPYC).", "VASP, rev-vdW-DF2 relaxation, 2 runs (8 atoms, 256 k-points, spin-polarised, 2 steps): 2.7 min each on 16 vCPUs (AMD EPYC).", "VASP, rev-vdW-DF2 single point with band energies (8 atoms, 500 k-points, bands at 72 k-points): 2.3 min on 16 vCPUs (Intel Xeon).", "Together these used 12 vCPU-hours."]}}